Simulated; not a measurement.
{"formula": "C14H10BrNO2", "space_group": "Cc", "property": "orbital make-up of the electronic states", "method": {"name": "r²SCAN+rVV10, with Löwdin's projections of the states", "program": "our DFT code", "known_error": "In our tests on 61 crystals, our DFT code and VASP agreed within 0.05 eV on a centre and 1 point on a share nine times in ten, but another choice of orbitals often changes a share by 10 to 60% of itself, and typically moves a centre by 0.1 eV, or by 0.3 for an early metal's d and 0.7 for a metal's p."}, "notes": ["Our DFT code projects the states on free atoms' orbitals, made orthogonal by Löwdin's method, and our own script averages over energy, so counts and shares are approximate.", "A shell's centre is the mean energy of the middle 80% of its filled states, over all its element's atoms, and its marks are the means around their 10% and 90% points. Its count includes its share of the bonds, so a formally empty shell has one too.", "What a shell has below the lowest energy that is counted, as in the 2s bands of N, O and F, is left out, so its count can be short.", "Energies are from the valence-band top, and states are counted down to −12 eV. A shell may have gaps between its marks, so its centre is a mean and needn't be a level. Weight in a distant band can pull a mark far out, and the centre too.", "The shares of the highest filled and the lowest empty state are means over any states that are degenerate with them. Those within 0.3 eV can differ, since a flatter band nearby can outweigh that state.", "The rest of the states lies in shells that aren't named, such as most elements' outer s, or in no orbital, as between the atoms.", "These states are calculated without spin–orbit coupling, which would split Br 4p.", "The remaining notes are on the crystal's structure and ground state.", "In a crystal of molecules, the gap in r²SCAN+rVV10 was typically 35 to 45% narrower than by G₀W₀ in our tests."], "structure": {"cell": {"a": 9.208, "b": 22.428, "c": 7.001, "beta": 124.46}, "sites": [["C", "4a", 0, 0.0027, 0], ["C", "4a", 0.0046, 0.3583, 0.684], ["C", "4a", 0.0018, 0.0644, 0.9879], ["C", "4a", 0.1471, 0.2744, 0.0374], ["C", "4a", 0.1561, 0.3272, 0.7471], ["C", "4a", 0.1722, 0.0201, 0.5681], ["C", "4a", 0.1779, 0.0842, 0.046], ["C", "4a", 0.2013, 0.4956, 0.3766], ["C", "4a", 0.2026, 0.4334, 0.364], ["C", "4a", 0.2293, 0.2854, 0.9248], ["C", "4a", 0.3511, 0.4715, 0.9458], ["C", "4a", 0.3535, 0.4024, 0.421], ["C", "4a", 0.4209, 0.1518, 0.2974], ["C", "4a", 0.497, 0.1945, 0.4752], ["H", "4a", 0.0813, 0.4822, 0.8304], ["H", "4a", 0.0826, 0.4091, 0.3072], ["H", "4a", 0.172, 0.1026, 0.897], ["H", "4a", 0.1982, 0.2415, 0.1734], ["H", "4a", 0.2178, 0.3362, 0.6565], ["H", "4a", 0.2476, 0.1165, 0.3633], ["H", "4a", 0.3493, 0.2618, 0.9782], ["H", "4a", 0.3517, 0.4233, 0.9551], ["H", "4a", 0.3536, 0.3541, 0.4098], ["H", "4a", 0.4514, 0.1088, 0.0466], ["O", "4a", 0.2243, 0.0713, 0.5987], ["O", "4a", 0.2747, 0.0264, 0.0928], ["N", "4a", 0.2663, 0.1233, 0.235], ["Br", "4a", 0.3895, 0.2117, 0.6346]], "relaxed_in": "r²SCAN+rVV10", "starting_structure": "a measured one from the Crystallography Open Database"}, "values": {"filled_shells": {"C 2p": {"electrons_per_atom": 2.7, "centre_eV": -5.07, "lower_mark_eV": -9.7, "upper_mark_eV": -1.2}, "H 1s": {"electrons_per_atom": 0.7, "centre_eV": -5.96, "lower_mark_eV": -9.8, "upper_mark_eV": -3.3}, "O 2p": {"electrons_per_atom": 4.5, "centre_eV": -4.21, "lower_mark_eV": -8.4, "upper_mark_eV": -1.5}, "N 2p": {"electrons_per_atom": 3.7, "centre_eV": -5.3, "lower_mark_eV": -9.8, "upper_mark_eV": -0.2}, "Br 4p": {"electrons_per_atom": 5.0, "centre_eV": -2.55, "lower_mark_eV": -5.7, "upper_mark_eV": -1.0}}, "shares_within_0.3_eV_of_the_valence_band_top_percent": {"C 2p": 56, "N 2p": 28, "Br 4p": 8, "O 2p": 5, "H 1s": 1, "the rest": 2}, "shares_within_0.3_eV_of_the_conduction_band_bottom_percent": {"C 2p": 77, "O 2p": 17, "H 1s": 1, "the rest": 4}, "shares_of_the_highest_filled_state_percent": {"C 2p": 56, "N 2p": 28, "Br 4p": 8, "O 2p": 5, "H 1s": 1, "the rest": 2}, "shares_of_the_lowest_empty_state_percent": {"C 2p": 76, "O 2p": 17, "H 1s": 2, "the rest": 5}}, "ground_state": {"method": "r²SCAN+rVV10", "program": "our DFT code", "energy_above_hull_meV_per_atom": 256, "magnetic_order": "none"}, "notes_on_the_results": {"notes": ["The remaining notes are on the crystal's structure and ground state.", "Its volume ends 5% smaller than in the measured structure from which it began. The calculation leaves out thermal and zero-point expansion."]}, "run_times": {"this_property": ["Our DFT code, r²SCAN+rVV10 single point with density of states (56 atoms, 4×4×4 k-mesh, 9×9×9 k-mesh for the density of states): 5.6 min on 16 vCPUs (AMD EPYC)."]}}